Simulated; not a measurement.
{"formula": "MgHg3S4", "space_group": "P-43m", "property": "point defect", "of": {"defect": "Hg on S's site"}, "method": {"name": "r²SCAN+rVV10 supercell at one k-point, searched from several starting structures in PBEsol, corrected for its size, and set against HSE06's band edges", "program": "VASP 6.6.1, with our DFT code for the band edges and the permittivity, and pydefect 0.10.1 for the correction"}, "notes": ["Charges from +2 to −4 were calculated, in a supercell of 48 atoms whose images lie 10.1 Å apart. There, at one mean-value k-point, away from Γ, VASP relaxed 26 defect structures with PBEsol, and then, with r²SCAN+rVV10, the best at each charge that the defect held. A relaxation stops, often at its first step in the second functional, once it is predicted to gain under 4 meV more in the first or 8 meV in the second, and that gain is counted. One that runs out of steps may have up to 50 meV left. The size correction (after Kumagai and Oba) uses a static permittivity of 16.6.", "Only the nearest neighbours are listed, so longer bonds may be left out.", "The remaining notes are on the crystal's structure and ground state.", "Without spin–orbit coupling, a narrow gap in r²SCAN+rVV10 of a compound of Sb, Te, Hg or Tl can be too wide as well as too narrow."], "caution": "Some of these results are doubtful; see the notes after them.", "values": {"host_band_gap_eV": 1.37, "stable_charges": [2, 1, 0], "transition_levels": [{"charges": "+2/+1", "above_valence_band_eV": 1.34, "below_conduction_band_eV": 0.02, "kind": "shallow donor"}, {"charges": "+1/0", "above_valence_band_eV": 1.36, "below_conduction_band_eV": 0.01, "kind": "shallow donor"}], "formation_energy_with_fermi_level_at_valence_band_top_eV": {"+2": -0.79, "+1": 0.56, "0": 1.92}, "formation_energy_with_fermi_level_in_mid_gap_eV": 0.58, "growth_for_these_energies": {"favours_the_defect": "most", "chemical_potentials_from_elements_at_0_K_eV": {"Hg": 0.0, "S": -0.48}, "in_equilibrium_with": ["the phases into which the crystal would decompose, in its place", "elemental Hg", "solid HgS from the Materials Project"]}, "opposite_growth": {"chemical_potentials_from_elements_at_0_K_eV": {"Hg": -0.47, "S": -0.01}, "in_equilibrium_with": ["the phases into which the crystal would decompose, in its place", "solid HgS from the Materials Project", "solid MgS from the Materials Project", "solid MgS₂ (structure by analogy)"], "adds_to_formation_energy_eV": 0.94}}, "structure": {"cell": {"a": 5.83}, "sites": [["Mg", "1a", 0, 0, 0], ["Hg", "3c", 0, 0.5, 0.5], ["S", "4e", 0.2422, 0.2422, 0.2422]], "relaxed_in": "r²SCAN+rVV10", "starting_structure": "a calculated one from the Alexandria database"}, "ground_state": {"method": "r²SCAN+rVV10", "program": "our DFT code", "energy_above_hull_meV_per_atom": 54, "magnetic_order": "none"}, "notes_on_the_results": {"notes": ["Aligned by the mean electrostatic potential, HSE06's valence-band top lies 0.35 eV below r²SCAN+rVV10's, and its conduction-band bottom 0.26 eV above r²SCAN+rVV10's, whose gap is 0.76 eV with the supercell's settings. These values leave out spin–orbit coupling, which narrows the ground state's gap by 0.03 eV. Unless it is said below, a deep level stays put while those edges move, so its depth changes by that edge's shift.", "The level (+2/+1) is shallow: no deeper state of its electron was found by a search that began in PBEsol, and a hydrogen-like model with a calculated band mass of 0.12 free-electron masses binds it by roughly 0.024 eV. The level (+1/0) is shallow: no deeper state of its electron was found by a search that began in PBEsol, and a hydrogen-like model with a calculated band mass of 0.12 free-electron masses binds it by under 0.01 eV.", "At a charge of +2, it has 1 Mg at 3.01 Å and 3 Hg at 3.07 to 3.11 Å, where S had 1 Mg at 2.45 Å and 3 Hg at 2.55 Å.", "At a charge of 0 it or the atoms near it can rearrange, but the best such structure that was found misses being stable by 0.02 eV where it comes nearest: it has 2 S at 2.62 Å and 2 Hg at 2.65 to 2.91 Å, where S had 1 Mg at 2.45 Å and 3 Hg at 2.55 Å (of which 1 Mg is now 4.65 Å away and 1 Hg is now 4.66 Å away), and lies 2.2 Å off the site, and one Hg atom has moved 2.6 Å off its site.", "These energies put the crystal 54 meV per atom above its competing phases of other formulas, so it is taken as level with them, which narrows the chemical potentials' range or fixes them.", "At a charge of −4 at least one starting structure didn't settle, or rearranged the whole cell, and is left out.", "With the Fermi level at the valence-band top, the formation energy is 4.01 eV at a charge of −1, 5.69 eV at −2, 8.53 eV at −3 and 10.72 eV at −4. By these runs those charges are never stable, and in a larger cell the defect may not keep them.", "With the Fermi level less than 0.39 eV above the valence-band top its energy is below zero, so it would form until it had pushed the Fermi level back. No growth is in equilibrium with so unstable a crystal. Its own atoms' chemical potentials are on average 0.05 eV higher than those that are used, and one element's may be many times that, which would shift the formation energies, but not the levels."], "on_the_method": {"known_error": "This sort of defect wasn't checked systematically, but donors' levels deeper than 0.1 eV were 0.4 eV from measured ones on average, and anion vacancies' 0.6 eV; formation energies were 0.5 eV off for Schottky and Frenkel pairs, nearly all in halides, and a like calculation of neutral oxygen vacancies was 0.8 eV off."}}, "run_times": {"this_property": ["Our DFT code, r²SCAN single point, 2 runs (8 atoms): 7 s (54 k-points) and 13 s (256 k-points) on 4 vCPUs (Intel Xeon).", "Our DFT code, r²SCAN single point with band energies, 2 runs (8 atoms, 108 k-points): 5 s (bands at 3 k-points) and 9 s (bands at 51 k-points) on 4 vCPUs.", "Our DFT code, HSE06 single point (8 atoms, 5×5×5 k-mesh): 22 s on 16 vCPUs (AMD EPYC).", "Our DFT code, r²SCAN single point with band energies (8 atoms, 5×5×5 k-mesh, bands at 4 k-points): 6 s on 4 vCPUs (AMD EPYC).", "Our DFT code, r²SCAN DFPT Γ-point phonons, permittivity and Born charges with their ground state (8 atoms, 108 k-points, 9×9×9 k-mesh for the density and further k-points of its own for the field's response): 50 s on 16 vCPUs (AMD EPYC).", "pydefect, finite-size charge corrections, 32 runs: 2 to 4 s each on 4 vCPUs, summing to 82 s.", "Its runs, timed or not, include those on the perfect crystal, and any on an element, but not those behind its hull of competing phases."]}}